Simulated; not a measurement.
{"formula": "RuCuZnGa", "space_group": "Pmmm", "property": "plasma frequency and Fermi velocity", "method": {"name": "r²SCAN", "program": "The DFT code and BoltzTraP2 26.3.1", "known_error": "In our tests on 28 metals, its plasma frequencies missed the measured ones by 13% in the median and were mostly too high, most of all in the magnets Fe and FeSn, at 1.7 and 2.6 times the measured."}, "notes": ["BoltzTraP2 interpolated the bands from 624 irreducible k-points. The sums over the Fermi surface are at 300 K, without spin–orbit coupling. The plasma frequency is Drude's, unscreened. All electrons are taken to have one mean free path λ, which isn't calculated. Correlations that make electrons heavier are left out."], "structure": {"cell": {"a": 3.142, "b": 4.023, "c": 4.141}, "sites": [["Ru", "1a", 0, 0, 0], ["Cu", "1g", 0, 0.5, 0.5], ["Zn", "1d", 0.5, 0, 0.5], ["Ga", "1f", 0.5, 0.5, 0]], "relaxed_in": "r²SCAN", "starting_structure": "a calculated one from the Alexandria database"}, "values": {"plasma_frequency_eV": 5.55, "rms_fermi_velocity_1e5_m_per_s": 6.61, "resistivity_times_mean_free_path_1e-16_ohm_m2": 11.3, "lowest_plasma_frequency_eV": 4.78, "highest_plasma_frequency_eV": 6.18, "resistivity_times_mean_free_path_along_best_axis_1e-16_ohm_m2": 9.8, "resistivity_times_mean_free_path_along_worst_axis_1e-16_ohm_m2": 14.7}, "ground_state": {"method": "r²SCAN", "program": "dft", "energy_above_hull_meV_per_atom": 19, "magnetic_order": "none"}, "notes_on_the_results": {"notes": ["The plasma frequency is 6.18 eV along b, 5.59 along c and 4.78 along a, with a root mean square of 5.55. On their own k-mesh, these sums have 0.35 states per eV and atom at the Fermi level.", "The resistivity times λ is 9.80 × 10⁻¹⁶ Ω m² along b, 10.5 along c and 14.7 along a, with a harmonic mean of 11.3."]}, "run_times": {"this_property": ["r²SCAN single point with band energies, 3 runs (4 atoms, 882 k-points): from 9 s (bands at 240 k-points) to 14 s (bands at 624 k-points) on 4 vCPUs (AMD EPYC), summing to 34 s.", "BoltzTraP2, band interpolation and Boltzmann transport, 2 runs (4 atoms, 3 bands): 8 s (240 irreducible k-points) and 9 s (624 irreducible k-points) on 4 vCPUs (AMD EPYC).", "Together these used 3.4 vCPU-minutes."]}}